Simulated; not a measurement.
{"formula": "C11H9ClN4O4", "space_group": "P-1", "property": "effective masses", "method": {"name": "r²SCAN+rVV10 without spin–orbit coupling or phonons, as the bare bands' conductivity masses, averaged over each edge's carriers at 300 K", "program": "The DFT code and BoltzTraP2 26.3.1"}, "notes": ["A carrier's mass is the harmonic mean over directions.", "The distance to the next band is the least at one k-point, among the states within 0.1 eV of the edge.", "A density-of-states mass gives the effective density of states at 300 K, and can lie under the conductivity mass where a band isn't parabolic.", "Values are capped at 50 mₑ. A heavier mass is only rough, and the interpolation's noise can make it far too light.", "Coordinates of k are in the reciprocal axes of the conventional cell.", "The remaining notes are on the crystal's structure and ground state.", "In a crystal of molecules, the gap in r²SCAN+rVV10 was typically 35 to 45% narrower than by G₀W₀ in our tests."], "caution": "Some of these results are doubtful; see the notes after them.", "structure": {"cell": {"a": 6.537, "b": 7.133, "c": 13.365, "alpha": 79.19, "beta": 90.83, "gamma": 72.46}, "sites": [["C", "2i", 0.0249, 0.2837, 0.3587], ["C", "2i", 0.0854, 0.7464, 0.4409], ["C", "2i", 0.1299, 0.2107, 0.5363], ["C", "2i", 0.1597, 0.7527, 0.3342], ["C", "2i", 0.1873, 0.2255, 0.4365], ["C", "2i", 0.184, 0.1168, 0.0223], ["C", "2i", 0.1911, 0.6726, 0.6227], ["C", "2i", 0.2267, 0.1256, 0.9217], ["C", "2i", 0.243, 0.6879, 0.5222], ["C", "2i", 0.3175, 0.9417, 0.8922], ["C", "2i", 0.3303, 0.7644, 0.055], ["H", "2i", 0.1089, 0.2466, 0.0553], ["H", "2i", 0.1869, 0.267, 0.8678], ["H", "2i", 0.18, 0.9275, 0.1638], ["H", "2i", 0.3148, 0.626, 0.6847], ["H", "2i", 0.3531, 0.1963, 0.4186], ["H", "2i", 0.3568, 0.5915, 0.1984], ["H", "2i", 0.3473, 0.937, 0.813], ["H", "2i", 0.4101, 0.6525, 0.5052], ["H", "2i", 0.4632, 0.4658, 0.0967], ["O", "2i", 0.0583, 0.6172, 0.815], ["O", "2i", 0.0734, 0.9096, 0.2676], ["O", "2i", 0.2757, 0.2349, 0.2387], ["O", "2i", 0.306, 0.6007, 0.3216], ["N", "2i", 0.0854, 0.3015, 0.2541], ["N", "2i", 0.2326, 0.9384, 0.0873], ["N", "2i", 0.3707, 0.7662, 0.9562], ["N", "2i", 0.3833, 0.5936, 0.1217], ["Cl", "2i", 0.3364, 0.1468, 0.6314]], "relaxed_in": "r²SCAN+rVV10", "starting_structure": "a measured one from the Crystallography Open Database"}, "values": {"electron_mass_mₑ": 24, "electron_masses_by_direction_mₑ": {"at 19° from a": 15, "at 14° from [1−10]": 32, "at 4° from the normal to the ab plane": 39}, "electron_density_of_states_mass_mₑ": 11, "effective_density_of_conduction_states_at_300_K_per_cm3": 8.9e+20, "conduction_bottom_at": "zone-boundary point k = (0.5, 0, 0)", "distance_to_the_next_conduction_band_eV": 0.01, "hole_mass_mₑ": 13, "hole_masses_by_direction_mₑ": {"at 6° from b": 6.0, "at 17° from a": 21, "at 14° from the normal to the ab plane": "over 50"}, "hole_density_of_states_mass_mₑ": 11, "effective_density_of_valence_states_at_300_K_per_cm3": 9.5e+20, "valence_top_at": "zone-boundary point k = (0.5, 0, 0)", "distance_to_the_next_valence_band_eV": 0.01}, "ground_state": {"method": "r²SCAN+rVV10", "program": "dft", "energy_above_hull_meV_per_atom": 339, "magnetic_order": "none"}, "notes_on_the_results": {"notes": ["Holes, whose edge lies at the zone-boundary point k = (0.5, 0, 0): 6.01 mₑ at 6° from b, 21.2 at 17° from a and 56 at 14° from the normal to the ab plane, with a harmonic mean of 12.9. Their density-of-states mass, with all bands and valleys, is 11.3 mₑ. At the edge's own wavevector, the next band lies 0.23 eV lower. Among the states within 0.1 eV of the edge, that vertical distance falls to about 0.01 eV.", "HSE06 puts the valence top at zone-boundary point k = (0, 0.5, 0), so the holes' masses may differ from these.", "The remaining notes are on the crystal's structure and ground state.", "Its volume ends 8% smaller than in the measured structure from which it began. The calculation leaves out thermal and zero-point expansion."], "on_the_method": {"known_error": "We have no test on crystals of molecules or on bands as narrow as its electrons' and holes', whose masses depend strongly on the functional, and whose real carriers often hop as small polarons."}}, "run_times": {"this_property": ["r²SCAN+rVV10 single point with band energies, 4 runs (58 atoms, 18 k-points): from 19 s (bands at 51 k-points) to 58 s (bands at 320 k-points) on 16 vCPUs, summing to 2.4 min.", "BoltzTraP2, band interpolation and Boltzmann transport (58 atoms, 9 bands, 311 irreducible k-points): 4 s on 4 vCPUs (Intel Xeon).", "Together these used 39 vCPU-minutes."]}}